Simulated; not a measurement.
{"series": "On surfaces of ZnF₂, BCl₃ hands one Cl to a metal atom, and leaves with one of the surface's halogen atoms", "what_changes": "the face or the site", "about": "These values are gathered from the members' own records, and the series may have further members that aren't given here. A pair of members is compared in the methods that have both. The methods disagree on it if two put it in opposite orders, each by more than any stated margin, and it's otherwise too close to tell if one is within that margin. Signs are counted likewise. A percentage is null where the mean size is within the margin. Agreement between methods doesn't show that they're right.", "quantities": [{"quantity": "the adsorption energy, in eV", "methods_and_checks": ["A model of a step in thermal atomic layer etching. Materials and reagents are varied systematically, so this pair needn't be a known or workable etch. A star marks what is bound to the surface. Each gas is the one written molecule, though some would condense or form dimers, as those of Al and Ga do strongly. Plane-wave PAW DFT on slabs in the DFT code, with no zero-point terms. A learned potential proposed the structures, r²SCAN+rVV10 converged them, and any other method is a single point on those. This sort missed our check against the temperatures at which chlorosilanes begin to exchange Cl for F on fluoride powders, which tests only an order. Over 14 cases, the path's highest point over the free reagent in r²SCAN+rVV10 put 16 of 22 like pairs (73%) in the measured order, where the mark was 75% and chance gives 50%. No other reagent or sort of surface was tested. Si(CH₃)₄, which doesn't react, lay above SiCl₄ on 5 of the 5 fluorides that have both values, where the mark was 5 of 6. No single step's measured barrier was found. RPBE has no dispersion term, so can put a state that dispersion binds, as it does a large adsorbed molecule, far too high. The methods' agreement is therefore also counted without it. A search with twice the effort and another seed led DFT to a highest saddle or a product over 0.1 eV lower in 8 of 28 repeated cases (by up to 1.19 eV), and to another sort of outcome in 3. On bare oxides alone, it found a lower one in 4 of 7. "], "members": [{"member": "ZnF₂(110)", "note": "F* + BCl₃ → Cl* + BFCl₂. The gas is bound as an adduct, by its B to the surface's F.", "r²SCAN+rVV10": -1.35, "HSE06-D3(BJ)": -1.25, "rev-vdW-DF2": -1.06, "RPBE": 0.0, "ωB97M-V": -1.29}, {"member": "ZnF₂(110) with one added ZnF₂ unit", "note": "F* + BCl₃ → Cl* + BFCl₂. The gas is bound as an adduct, by its B to the surface's F. Its own record lists a doubt.", "r²SCAN+rVV10": -1.56, "HSE06-D3(BJ)": -1.54, "rev-vdW-DF2": -1.34, "RPBE": -0.41, "ωB97M-V": -1.51}], "agreement": {"margin": 0.03, "all methods but RPBE": {"on_each_member's_sign": {"agree": 2, "disagree": 0}, "on_each_pair's_order": {"agree": 1, "disagree": 0}}, "all methods": {"on_each_member's_sign": {"agree": 1, "disagree": 0, "too_close_to_tell": 1}, "on_each_pair's_order": {"agree": 1, "disagree": 0}}, "HSE06-D3(BJ) against r²SCAN+rVV10": {"on_each_member's_sign": {"agree": 2, "disagree": 0}, "on_each_pair's_order": {"agree": 1, "disagree": 0}, "mean_difference": 0.06, "mean_absolute_difference_as_percent_of_the_mean_size": 4.1, "mean_absolute_difference_in_changes_between_members_as_percent_of_their_mean_size": 38.1}, "rev-vdW-DF2 against r²SCAN+rVV10": {"on_each_member's_sign": {"agree": 2, "disagree": 0}, "on_each_pair's_order": {"agree": 1, "disagree": 0}, "mean_difference": 0.255, "mean_absolute_difference_as_percent_of_the_mean_size": 17.5, "mean_absolute_difference_in_changes_between_members_as_percent_of_their_mean_size": 33.3}, "ωB97M-V against r²SCAN+rVV10": {"on_each_member's_sign": {"agree": 2, "disagree": 0}, "on_each_pair's_order": {"agree": 1, "disagree": 0}, "mean_difference": 0.055, "mean_absolute_difference_as_percent_of_the_mean_size": 3.8, "mean_absolute_difference_in_changes_between_members_as_percent_of_their_mean_size": 4.8}, "RPBE against r²SCAN+rVV10": {"on_each_member's_sign": {"agree": 1, "disagree": 0, "too_close_to_tell": 1}, "on_each_pair's_order": {"agree": 1, "disagree": 0}, "mean_difference": 1.25, "mean_absolute_difference_as_percent_of_the_mean_size": 85.9, "mean_absolute_difference_in_changes_between_members_as_percent_of_their_mean_size": 95.2}}}, {"quantity": "the reaction energy, in eV", "methods_and_checks": ["A model of a step in thermal atomic layer etching. Materials and reagents are varied systematically, so this pair needn't be a known or workable etch. A star marks what is bound to the surface. Each gas is the one written molecule, though some would condense or form dimers, as those of Al and Ga do strongly. Plane-wave PAW DFT on slabs in the DFT code, with no zero-point terms. A learned potential proposed the structures, r²SCAN+rVV10 converged them, and any other method is a single point on those. This sort missed our check against the temperatures at which chlorosilanes begin to exchange Cl for F on fluoride powders, which tests only an order. Over 14 cases, the path's highest point over the free reagent in r²SCAN+rVV10 put 16 of 22 like pairs (73%) in the measured order, where the mark was 75% and chance gives 50%. No other reagent or sort of surface was tested. Si(CH₃)₄, which doesn't react, lay above SiCl₄ on 5 of the 5 fluorides that have both values, where the mark was 5 of 6. No single step's measured barrier was found. RPBE has no dispersion term, so can put a state that dispersion binds, as it does a large adsorbed molecule, far too high. The methods' agreement is therefore also counted without it. A search with twice the effort and another seed led DFT to a highest saddle or a product over 0.1 eV lower in 8 of 28 repeated cases (by up to 1.19 eV), and to another sort of outcome in 3. On bare oxides alone, it found a lower one in 4 of 7. "], "members": [{"member": "ZnF₂(110)", "note": "F* + BCl₃ → Cl* + BFCl₂.", "r²SCAN+rVV10": -0.86, "HSE06-D3(BJ)": -0.84, "rev-vdW-DF2": -0.84, "RPBE": -0.62, "ωB97M-V": -0.91}, {"member": "ZnF₂(110) with one added ZnF₂ unit", "note": "F* + BCl₃ → Cl* + BFCl₂. The surface after is in the lowest form that was found with the ligand on that atom, and not the path's own. r²SCAN+rVV10 chose that product, and in RPBE the path's own is lower. Its own record lists a doubt.", "r²SCAN+rVV10": -1.02, "rev-vdW-DF2": -0.99, "RPBE": -0.87, "HSE06-D3(BJ)": -1.07, "ωB97M-V": -1.04}], "agreement": {"margin": 0.03, "all methods but RPBE": {"on_each_member's_sign": {"agree": 2, "disagree": 0}, "on_each_pair's_order": {"agree": 1, "disagree": 0}}, "all methods": {"on_each_member's_sign": {"agree": 2, "disagree": 0}, "on_each_pair's_order": {"agree": 1, "disagree": 0}}, "HSE06-D3(BJ) against r²SCAN+rVV10": {"on_each_member's_sign": {"agree": 2, "disagree": 0}, "on_each_pair's_order": {"agree": 1, "disagree": 0}, "mean_difference": -0.015, "mean_absolute_difference_as_percent_of_the_mean_size": 3.7, "mean_absolute_difference_in_changes_between_members_as_percent_of_their_mean_size": 43.8}, "rev-vdW-DF2 against r²SCAN+rVV10": {"on_each_member's_sign": {"agree": 2, "disagree": 0}, "on_each_pair's_order": {"agree": 1, "disagree": 0}, "mean_difference": 0.025, "mean_absolute_difference_as_percent_of_the_mean_size": 2.7, "mean_absolute_difference_in_changes_between_members_as_percent_of_their_mean_size": 6.3}, "ωB97M-V against r²SCAN+rVV10": {"on_each_member's_sign": {"agree": 2, "disagree": 0}, "on_each_pair's_order": {"agree": 1, "disagree": 0}, "mean_difference": -0.035, "mean_absolute_difference_as_percent_of_the_mean_size": 3.7, "mean_absolute_difference_in_changes_between_members_as_percent_of_their_mean_size": 18.8}, "RPBE against r²SCAN+rVV10": {"on_each_member's_sign": {"agree": 2, "disagree": 0}, "on_each_pair's_order": {"agree": 1, "disagree": 0}, "mean_difference": 0.195, "mean_absolute_difference_as_percent_of_the_mean_size": 20.7, "mean_absolute_difference_in_changes_between_members_as_percent_of_their_mean_size": 56.2}}}]}